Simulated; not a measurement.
{"formula": "K3Ce2NpN6", "space_group": "C2/m", "property": "spin–orbit splittings at the band edges", "method": {"name": "r²SCAN with spin–orbit coupling", "program": "dft", "known_error": "In our tests on 11 semiconductors with no atom heavier than tellurium, r²SCAN's split-off energies were typically 5% under the measured ones (in Carrier and Wei, arXiv:cond-mat/0403409), while its gaps are usually too narrow, and its spin splittings have had only one test against measurement (Sakano et al., arXiv:1205.3005)."}, "notes": ["The bands, and so the gap, were made self-consistent with spin–orbit coupling, with no atom moved.", "The crystal has an inversion, which with time reversal keeps every level twofold, so no band's spins are split.", "Coordinates of k are in the reciprocal axes of the conventional cell.", "The remaining notes are on the crystal's structure and ground state.", "With spin–orbit coupling a gap in r²SCAN is usually too narrow, so it needn't be nearer the real one than the gap without."], "structure": {"cell": {"a": 6.161, "b": 10.674, "c": 6.671, "beta": 107.95}, "sites": [["K", "2a", 0, 0, 0], ["K", "4g", 0, 0.3347, 0], ["Ce", "4h", 0, 0.1667, 0.5], ["Np", "2d", 0, 0.5, 0.5], ["N", "4i", 0.2516, 0, 0.6633], ["N", "8j", 0.2061, 0.3484, 0.664]], "relaxed_in": "r²SCAN", "starting_structure": "a calculated one from the Alexandria database"}, "values": {"r²SCAN_gap_without_the_coupling_eV": 1.01, "r²SCAN_gap_with_the_coupling_eV": 0.83, "valence_top_at": "zone-boundary point k = (0, 1, 0)", "conduction_bottom_at": "zone-boundary point k = (0, 0, 0.5)", "valence_spin_splitting_meV": 0, "valence_spin_splitting_coefficient_α_eV_Å": 0, "conduction_spin_splitting_meV": 0, "conduction_spin_splitting_coefficient_α_eV_Å": 0}, "ground_state": {"method": "r²SCAN", "program": "dft", "energy_above_hull_meV_per_atom": 23, "magnetic_order": "none"}, "notes_on_the_results": {"notes": ["Without the coupling, neither edge is a threefold level that lies clear of the other bands, so no split-off energy is given.", "The remaining notes are on the crystal's structure and ground state.", "At its size, the gap in r²SCAN is typically 20 to 40% too narrow, by our tests, and can be under half the real one."]}, "run_times": {"this_property": ["r²SCAN+SOC single point with band energies (12 atoms, 45 k-points, with a search for the band edges over many further k-points): 1.8 min on 16 vCPUs (AMD EPYC)."]}}